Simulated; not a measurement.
{"step": "MoO2Br2* → MoOBr2* + O*", "covered_by": "H*, 20 in the cell, or 14.8 a nm²", "face": "Mo₃Si(110)", "about": "Part of a network of reactions for the thermal atomic layer deposition of Mo3Si on itself. The slab was cut from the crystal at rev-vdW-DF2's lattice (a = 4.891 Å), and is 6.7 Å thick, with its lowest 44% of atoms held and Si outermost. In rev-vdW-DF2 it had the lowest surface energy of 15 endings of 5 low-index faces that aren't polar, each in its smallest cell, at chemical potentials midway between those of the film's equilibria with its two neighbouring solids. In rev-vdW-DF2's tests of this slab with Cl, CO and an adatom, a finer k-mesh than the energies' moved an energy of adsorption by up to 0.008 eV (0.5%), a wider cell (where the site was the same) by 0.005 eV (0.3%), and more held layers by 0.05 eV (3.1%), where the percentages are of those energies' mean size.", "method": "Plane-wave PAW DFT in our DFT code. rev-vdW-DF2 made the structures and vibrations, from starts that learned potentials proposed, and r²SCAN+rVV10, optB88-vdW and RPBE are single points on those structures. optB88-vdW is close kin to rev-vdW-DF2, so their agreement shows little. RPBE has no dispersion, so it binds large fragments too weakly, to the slab and to each other. A star marks what is adsorbed. Energies are electronic, with no zero-point energy unless they say so. PET-MAD ran with D3 dispersion. The slab is Mo48Si24, with its lowest 32 atoms held, in a cell of 1.35 nm² by 22.5 Å, with a dipole correction. Its k-mesh is 2×2 shifted for structures and 3×3 shifted for energies, which are extrapolated from a Gaussian smearing of 0.2 eV. Each energy had a search for lower electronic states. rev-vdW-DF2's also tested for a magnet, and the other methods have spin only where it found one. In a bond or a structure the slab's atoms are marked (s) and the layer's (l), and z is from the slab's highest atom under the layer alone. Atoms count as bonded within 1.22 times the sum of their covalent radii plus 0.1 Å, and hollows of different stacking aren't told apart. Wavenumbers are with the slab held still, so by the reduced mass the stretch of a bond to one of its atoms is too low, by up to about half where that atom is much the lighter. The layer is held still too, so the stretch of a heavy atom's bond to one of its light atoms can be several times too low. The layer's copies are spectators, and whatever the equation names is added to them. Every structure has that same count, which stay whole on the slab but are arranged anew, and its energy is taken against the layer alone, as its own search arranged it, which needn't be the lowest way. What is added can squeeze the spectators into the rest of a small cell, which can cost more than on a wide face at this coverage. Only a metal atom that is added, bare or in a complex, may bond to spectators, and not if one of its ligands is their like. Any other bond to one counts as another species, and so as another step. Whether such a layer would form, or last at a process's temperature, isn't tested here. Each reactant and product is at its lowest found, in a cell of its own with the whole layer. But MoO2Br2* was sought by landing the free molecule, so a lower form may lie behind a barrier. A path may pass through such a form, and the values still count from the given one.", "the_layer_alone_in_rev-vdW-DF2": {"copies_by_their_bonds": {"H to 1 Mo": 8, "H to 3 Mo": 7, "H to 1 Si": 4, "H to 1 Mo and 1 Si": 1}}, "search": "The learned potential PET-MAD began 18 scans and 40 guesses with the bonds half made, tried tops in 112 further arrangements of the spectators, and refined the lowest. DFT tried 3 of its lowest paths, and a lower one may exist. Moves between sites, of the spectators too, are taken to be faster than the step.", "known_errors": ["Against 15 barriers of small molecules on Ru, Rh, Ir and NiAl, derived from measurements (three are those of functionals that match molecular beams, one of them RPBE), the mean absolute error was 0.41 eV (46% of the mean size) in rev-vdW-DF2, 0.50 (55%) in r²SCAN+rVV10, 0.35 (39%) in optB88-vdW and 0.16 (18%) in RPBE. On average rev-vdW-DF2 put the 7 from the gas 0.56 eV (77%) too low, the 5 splittings on the surface 0.29 eV (31%) too low and the 3 recombinations 0.28 eV (22%) too high. In rev-vdW-DF2, 29 differences between them of over 0.2 eV (0.87 on average) were 58% off, and 86% had the right sign. So rev-vdW-DF2 missed our pass mark (0.2 eV and 25%, with differences under 50% off and 85% right in sign). RPBE met it. Trends between faces are barely tested. No measured case had a halogen, a precursor or a large ligand, or was on Mo or a silicide.", "In all 26 whole reactions that were checked against tabulated enthalpies (of metal halides, carbonyls and RuO₄), all four methods put the way from the gaseous precursor to the film too far uphill, by a mean 1.6 to 1.9 eV a molecule (47% to 57% of the mean size). Their spread doesn't show this error, and how it's shared among the steps is unknown.", "That check is of clean faces. Among spectators only two values were checked, water's binding among O on Ru and CO's barrier to burning among O on Rh (with 0.44 of a layer, against the measured 0.5), and the mean absolute error was 0.18 eV (20% of the mean size) in rev-vdW-DF2, 0.33 (37%) in r²SCAN+rVV10, 0.18 (21%) in optB88-vdW and 0.27 (30%) in RPBE. These are too few for a pass.", "A lower arrangement may exist. A fragment that is no step's reactant has seldom had such a start.", "Of 161 random states and tops on covered faces, a search twice as long from another seed found one lower by over 0.1 eV for 29 (18%), by 1.12 eV at most, and only a higher one for 25. It found one for 1 of the 2 that had none.", "In 14 random cases with no spin in the narrower cells, VASP's r²SCAN+rVV10 gave the saddles' heights over their two ends within 0.008 eV of this program's on average (1.0% of their mean size), and 0.04 eV at worst."], "outcome": "The top is a saddle that was converged on DFT's forces, with a negative curvature along its mode. DFT relaxations from its two sides gave the structures before and after it. Those could stop at 0.05 eV/Å, so either may be a shelf and no true minimum.", "top_above_the_reactants_eV": {"covered": {"r²SCAN+rVV10": 1.38, "optB88-vdW": 1.29, "RPBE": 1.07}, "clean": {"rev-vdW-DF2": 0.77, "r²SCAN+rVV10": 0.82, "optB88-vdW": 0.76, "RPBE": 0.71}}, "top_above_the_free_molecule_eV": {"covered": {"r²SCAN+rVV10": -2.3, "optB88-vdW": -1.59, "RPBE": 0.1, "signs": "differ, but only by RPBE's"}, "clean": {"rev-vdW-DF2": -2.61, "r²SCAN+rVV10": -2.8, "optB88-vdW": -2.59, "RPBE": -0.62}}, "rise_of_the_top_from_the_clean_face_eV": {"r²SCAN+rVV10": 0.5, "optB88-vdW": 1.0, "RPBE": 0.72, "signs": "agree"}, "entrance": "PET-MAD pressed the molecule through the layer onto the slab and lifted it off in several ways, and DFT relaxed only the highest point of the lowest one or two, with the height of its centre held and springs that keep its bonds from stretching far, which can raise it. A point whose layer then moved by over 0.8 Å is passed over, so the easiest way in may be lower. It lay 3.7 Å from the slab, and at -0.30 eV against the free molecule in rev-vdW-DF2. So no clear barrier over the gas was seen, but the potential may hide one further in. The layer moved by up to 0.5 Å in that relaxation, so a point further in may lie higher.", "rates": {"about": "By transition-state theory, at kT/h over the highest in free energy of the top and the two sides, with no tunnelling, diffusion or count of equivalent paths. Where two fragments meet, a constant is per site, and is to be multiplied by both coverages. The adsorbate's atoms vibrate harmonically on a rigid slab, with imaginary modes and those under 50 cm⁻¹ raised to that, which understates the entropy of what is loosely bound. They leave out the layer's own vibrations and the entropy of its arrangements. The products apart have no energy here, so no rise to them is counted.", "°C": [200, 300, 400], "forward": {"rev-vdW-DF2_zero_point_change_to_the_top_eV": -0.03, "rev-vdW-DF2_prefactor_over_the_top_at_300_°C_per_s": "1.1e+13", "log10_rate_constant_per_s": {"rev-vdW-DF2": [-0.8, 1.7, 3.4], "r²SCAN+rVV10": [-1.4, 1.1, 2.9], "optB88-vdW": [-0.4, 2.0, 3.7], "RPBE": [1.9, 3.9, 5.3], "range": [3.3, 2.8, 2.4], "range_without_RPBE": [1.0, 0.9, 0.8]}}, "from_the_gas": {"about": "Of an ideal gas that is trapped at every collision, and then either leaves or takes this step, on 15 sites a nm². It assumes a free way to where the path begins, which may be a ready hole in the layer, so the real chance may be orders of magnitude lower.", "collisions_per_site_and_s_at_10_Pa": [4800.0, 4300.0, 4000.0], "log10_chance_per_collision_if_the_way_in_is_free": {"rev-vdW-DF2": [0.0, 0.0, 0.0], "r²SCAN+rVV10": [0.0, 0.0, 0.0], "optB88-vdW": [0.0, 0.0, 0.0], "RPBE": [-7.4, -7.0, -6.8], "range": [7.4, 7.0, 6.8], "range_without_RPBE": [0.0, 0.0, 0.0]}}}, "in_rev-vdW-DF2": {"apart": {"MoO2Br2*": "Mo to 3 Mo and 1 Si; Br to 1 Mo (×2); O to 1 Mo and 1 Si (×2)"}, "along_the_path": {"before": {"eV_against_the_top_on_the_structures_mesh": -0.42, "parting_Mo1–O4_Å": 2.04, "bonded": "Mo to 3 Mo and 2 Si; Br to 1 Mo; O to 1 Mo and 1 Si (×2)"}, "top": {"eV_against_the_top_on_the_structures_mesh": 0.0, "parting_Mo1–O4_Å": 2.47, "bonded": "Mo to 3 Mo and 2 Si; Br to 1 Mo; O to 1 Mo and 1 Si (×2)"}, "after": {"eV_against_the_top_on_the_structures_mesh": -0.52, "parting_Mo1–O4_Å": 3.13, "bonded": "Mo to 3 Mo and 2 Si; Br to 1 Mo; O to 2 Mo and 1 Si; O to 1 Mo and 1 Si"}}, "at_the_top": {"bonds_to_the_slab_Å": {"Mo1–Si(s)": [2.39, 2.77], "Mo1–Mo(s)": [2.75, 2.79, 3.0], "Br3–Mo(s)": [2.69], "O4–Si(s)": [1.69], "O4–Mo(s)": [2.13], "O5–Si(s)": [1.68], "O5–Mo(s)": [2.19]}, "own_bonds_Å": {"Mo1–Br2": 2.52, "Mo1–Br3": 2.73, "Mo1–O4": 2.47, "Mo1–O5": 2.07}, "bader_charge_e": -2.67, "bader_charges_e": {"Mo1": 0.92, "Br2": -0.44, "Br3": -0.46, "O4": -1.34, "O5": -1.34}, "work_function_eV": {"the_layer_alone": 5.22, "with_it": 5.18}, "wavenumbers_cm-1": "212i 38 53 69 105 123 139 166 199 234 325 385 431 614 649", "to_the_nearest_spectators_Å": ["O5–H(l) 2.45", "O4–H(l) 2.58", "O5–H(l) 2.67"], "structure_Å": "Mo1 0.00 0.00 0.78; Br2 1.52 -0.01 2.79; Br3 -0.67 2.46 1.75; O4 -2.17 -1.19 0.78; O5 0.39 -2.03 0.83; Mo(s) -0.62 0.75 -1.84; Mo(s) 1.37 -0.64 -1.82; Mo(s) -1.03 -1.97 -0.84; Si(s) 1.62 1.47 -0.19; Si(s) -2.57 0.11 -0.23; Mo(s) -0.26 3.29 -0.77; Si(s) 1.33 -2.97 -0.20; H(l) -0.17 -4.41 0.81; H(l) -3.78 0.83 0.81; H(l) 2.47 -3.71 0.86"}}, "doubts": ["Some of these results are doubtful; see the notes after them."], "notes_on_the_results": {"doubts": ["On PET-MAD 17 of 112 starts of MoO2Br2* on the clean face broke up, so it may split as it lands. Its state is only the lowest that stayed whole."]}, "run_times": ["a search for a fragment's layers with the learned potential PET-MAD (104 atoms): 1,509 s on 16 vCPUs (AMD EPYC).", "anneals by molecular dynamics, and relaxations with a learned potential, and not DFT (92 atoms): 93 s on one shared H100.", "relaxations with a learned potential, and not DFT (92 atoms): 1 s on one shared H100.", "rev-vdW-DF2 relaxation of a slab in our DFT code, 5 runs (92 atoms): 101 to 210 s each on 16 vCPUs (AMD EPYC, Intel Xeon).", "rev-vdW-DF2 single point on a slab in our DFT code, with a search for lower electronic states, 3 runs (92 to 97 atoms): 21 to 722 s each on 16 vCPUs (AMD EPYC, Intel Xeon).", "a search for a fragment's poses with the learned potential PET-MAD (77 atoms): 1,383 s on 16 vCPUs (AMD EPYC).", "a search for a step's saddles with the learned potential PET-MAD, 2 runs (77 to 97 atoms): 797 to 1,102 s each on 16 vCPUs (AMD EPYC).", "a search for a fragment's poses among spectators with the learned potential PET-MAD (97 atoms): 855 s on 16 vCPUs (Intel Xeon).", "rev-vdW-DF2 search for a saddle and its ends in our DFT code, with the learned potential PET-MAD choosing the steps (97 atoms): 966 s on 16 vCPUs (Intel Xeon).", "r²SCAN+rVV10 single point on a slab in our DFT code, with a search for lower electronic states, 2 runs (92 to 97 atoms): 191 to 407 s each on 16 vCPUs (AMD EPYC, Intel Xeon).", "optB88-vdW single point on a slab in our DFT code, with a search for lower electronic states, 2 runs (92 to 97 atoms): 77 to 87 s each on 16 vCPUs (AMD EPYC, Intel Xeon).", "RPBE single point on a slab in our DFT code, with a search for lower electronic states, 2 runs (92 to 97 atoms): 54 to 96 s each on 16 vCPUs (AMD EPYC, Intel Xeon).", "rev-vdW-DF2 force constants of an adsorbate by finite differences in our DFT code (97 atoms): 1,129 s on 16 vCPUs (Intel Xeon)."]}